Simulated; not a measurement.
{"formula": "TiTa3Nb", "space_group": "C2/m", "property": "Bader charges", "method": {"name": "r²SCAN, with Bader's analysis of the density", "program": "our DFT code", "known_error": "In our tests on over 100 crystals, our DFT code's and VASP's mean charges of an element differed by 0.01 e in the median, and by about 0.3 e at most, in perchlorates, where our DFT code's match a calculation with all the electrons."}, "notes": ["Sites are numbered by element in the order of the structure's list, and are given only where an element's atoms differ by 0.05 e or more.", "A Bader charge is not an oxidation state: in a salt it's usually smaller, and in an alloy it also counts how the atoms share the space.", "Our own script averages the atoms' charges, and gives any maximum of the density on a bond between two like atoms of a non-metal or metalloid to those atoms.", "Electrons between the atoms, as in an electride, count as an atom's unless the density has a maximum there.", "The values leave out spin–orbit coupling."], "caution": "The crystal's structure or ground state is in some doubt; see the notes after the results.", "structure": {"cell": {"a": 13.553, "b": 4.634, "c": 5.729, "beta": 97.81}, "sites": [["Ti", "4i", 0.0983, 0, 0.4551], ["Ta", "4i", 0.101, 0, 0.9513], ["Ta", "4i", 0.2986, 0, 0.3449], ["Ta", "4i", 0.4989, 0, 0.2534], ["Nb", "4i", 0.3009, 0, 0.8403]], "relaxed_in": "r²SCAN", "starting_structure": "a calculated one from the Alexandria database"}, "values": {"mean_charges_e": {"Ti": 1.02, "Ta": -0.31, "Nb": -0.08}, "charges_of_unlike_sites_e": {"Ta1": -0.27, "Ta2": -0.29, "Ta3": -0.39}, "mean_basin_volumes_Å3": {"Ti": 11.4, "Ta": 20.0, "Nb": 17.9}}, "ground_state": {"method": "r²SCAN", "program": "our DFT code", "energy_above_hull_meV_per_atom": 39, "magnetic_order": "ferromagnetic", "kind_of_order_is_decided_in_this_method": false}, "notes_on_the_results": {"notes": ["The remaining notes are on the crystal's structure and ground state.", "The magnetic order is undecided, since the lowest states are too close to rank with confidence. DFT often gives a metal weak moments that the real one lacks, so this one's may not be real.", "Spin–orbit coupling takes the ground state's largest spin moment from 0.20 to 0.10 μB."]}, "run_times": {"this_property": ["Our DFT code, r²SCAN single point with Bader charges (10 atoms, 576 k-points, spin-polarised): 68 s on 16 vCPUs (AMD EPYC)."]}}